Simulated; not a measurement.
{"formula": "HgCdSe2", "space_group": "Pmn2_1", "property": "surface energy and band edges", "of": {"face": "(1 1 0)", "termination": "HgCdSe2, with HgCdSe2 at 1.25 Å beneath it as cut"}, "method": {"name": "r²SCAN+rVV10 on a slab", "program": "dft"}, "notes": ["The cut breaks 3.3 Cd–Se (2.64 Å) and 3.3 Hg–Se (2.66 Å) bonds per nm², for the two new faces together.", "The slab is bare and stoichiometric. A learned potential (PET-OMat) chose its cut and starting positions, from which r²SCAN+rVV10 relaxed it.", "The values leave out spin–orbit coupling.", "The remaining notes are on the crystal's structure and ground state.", "The ground state's two gaps alone don't show whether spin–orbit coupling has inverted the bands."], "caution": "Some of these results are doubtful; see the notes after them.", "structure": {"cell": {"a": 4.334, "b": 7.478, "c": 7.086}, "sites": [["Hg", "2a", 0, 0.085, 0], ["Cd", "2a", 0, 0.4171, 0.4987], ["Se", "2a", 0, 0.0841, 0.6236], ["Se", "2a", 0, 0.4206, 0.1254]], "relaxed_in": "r²SCAN+rVV10", "starting_structure": "a calculated one from the Alexandria database", "slab": {"atoms": 24, "thickness_A": 11.3, "surface_cell": {"a": 7.09, "b": 8.64, "gamma": 90.0}}}, "values": {"surface_energy_J_per_m2": null, "ionisation_energy_eV": null, "electron_affinity_eV": null}, "ground_state": {"method": "r²SCAN+rVV10", "program": "dft", "energy_above_hull_meV_per_atom": 18, "magnetic_order": "none"}, "notes_on_the_results": {"notes": ["More than 3.5 Å below the face, neighbouring atoms move 0.5 Å against each other as the slab relaxes, so it may no longer be a piece of this crystal. So its figures are unreliable, and none is given as a value.", "The remaining notes are on the crystal's structure and ground state.", "In r²SCAN+rVV10, a gap as narrow as this crystal's is often half the real one, or less."], "on_the_method": {"known_error": "None applies, since it gives no value."}}, "run_times": {"this_property": ["The learned potential PET-OMat, first guess at the structure, which DFT may not use (8 atoms): 7 s on 4 vCPUs (Intel Xeon).", "The learned potential PET-OMat, screening and relaxations of candidate slabs, 3 runs (at most 128 atoms): from 34 s (1 face) to 6.1 min (13 faces) on 16 vCPUs (AMD EPYC), summing to 7.4 min.", "r²SCAN+rVV10 relaxation in a fixed cell, 7 runs (cell with vacuum): from 26 s (24 atoms, 12 k-points, 4 steps) to 83 s (48 atoms, 12 k-points, 6 steps) on 16 vCPUs (AMD EPYC), summing to 6.2 min.", "r²SCAN+rVV10 single point, 10 runs (cell with vacuum): from 9 s (16 atoms, 28 k-points) to 1.8 min (48 atoms, 16 k-points) on 16 vCPUs (AMD EPYC), summing to 6.6 min.", "r²SCAN+rVV10 single point, 6 runs: from 18 s (8 atoms, 140 k-points) to 37 s (16 atoms, 80 k-points) on 4 vCPUs (AMD EPYC), summing to 2.3 min.", "r²SCAN+rVV10 single point with band energies, 3 runs (cell with vacuum): from 37 s (24 atoms, 28 k-points, bands at 26 k-points) to 86 s (48 atoms, 16 k-points, bands at 16 k-points) on 16 vCPUs (AMD EPYC), summing to 3.4 min.", "r²SCAN+rVV10 single point with band energies, 2 runs (8 atoms, bands at 1 k-point): 14 s (72 k-points) and 18 s (108 k-points) on 4 vCPUs (AMD EPYC).", "HSE06 single point, 4 runs: from 25 s (8 atoms, 72 k-points) to 1.8 min (32 atoms, 6 k-points, cell with vacuum) on 16 vCPUs (AMD EPYC), summing to 4.9 min.", "HSE06 single point with band energies (8 atoms, 72 k-points, bands at 4 k-points): 52 s on 16 vCPUs (AMD EPYC).", "Together these used 8.1 vCPU-hours.", "These runs were for 4 cuts of its faces together."]}}